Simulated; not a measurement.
{"material": "amorphous SiO₂/largely crystalline HfO₂ with an oxide layer of 75% Na and 25% Ta", "family": "dipole layers between amorphous silica and largely crystalline hafnia", "design": {"dopant": "Na", "codopant": "Ta", "share": 25}, "added_cations_1e14_per_cm2": {"Na": 5.44, "Ta": 1.81}, "method": "Learned potentials made this structure. NEP89 quenched the two films, and PET-MAD relaxed them, and then, with every mass set to 25 u, melted the middle of the stack at 5000 K, held it at 3200 K for 4.5 ps, cooled it to 1400 K in 9 ps and then to 100 K, and relaxed it. r²SCAN at 500 eV (PAW, Γ point, dipole correction) then relaxed it for up to 12 steps, towards 0.12 eV/Å. Atoms tagged 0 stayed where the potentials put them, and those tagged 2 moved as one body. The undoped stacks' and crystalline oxides' values were calculated beforehand in the DFT code, with the same PAW files. A threshold shift is the vacuum step of a blank, which is the same stack with a layer of HfO₂, less this stack's.", "check_against_measurements": "This method missed its check: for six elements, differences between mean shifts were 0.32 V off, where 0.25 was allowed and predicting no change gives 0.44. That supports a large change's direction, and not its size. The other quantities are unchecked. No measured shift was compared for Na.", "limits": "There is no silicon channel, gate metal or fixed charge, and the layer was put at the interface by hand. The potentials have no explicit long-range electrostatics. PET-MAD's energies favour large dipoles more than r²SCAN's do, so it probably exaggerates differences between layers. The slab's free faces can set its gap. The melt's height is fixed by an assumed volume for each oxide, which the added thickness mostly repeats.", "note": "This is one small glass. Its step scatters from glass to glass by 0.6 to 1.2 V, depending on the layer, so only the mean of many is a prediction. A state's shares are as the DFT code divides it among the atoms, and another division would give other shares.", "zero_of_the_shifts": "The blank only adds HfO₂ to HfO₂, which should shift nothing, yet its vacuum step lies 0.26 ± 0.05 V from that of the stack with no layer, for an unknown cause. So the zero of these shifts is unsure by about that much, and those from the blank were mostly more negative than the measured ones.", "threshold_shift_of_all_cells_V": {"mean": -1.334, "standard_error": 0.088, "cells": 127, "mean_from_the_stack_with_no_layer": -1.066}, "r2SCAN": {"vacuum_step_hafnia_less_silica_eV": -1.238, "slab_gap_eV": 3.486, "highest_filled_state_shares": {"Si": 0.05, "O": 0.94, "Hf": 0.0, "Ta": 0.0, "Na": 0.01}, "lowest_empty_state_shares": {"Si": 0.01, "O": 0.35, "Hf": 0.12, "Ta": 0.52, "Na": 0.0}, "threshold_shift_V": -0.628, "largest_force_left_eV_per_angstrom": 0.203, "dopants": {"Na": {"effective_coordination_number": 4.66, "oxygen_bond_angstrom": 2.376, "share_of_its_oxygens_on_Si": 0.68, "share_of_its_oxygens_on_Hf": 0.5}, "Ta": {"effective_coordination_number": 5.03, "oxygen_bond_angstrom": 1.941, "share_of_its_oxygens_on_Si": 0.36, "share_of_its_oxygens_on_Hf": 0.73}}, "Si_O_Si_bridges": 42, "oxygens_on_one_Si": 12, "O_O_bonds": 0}, "structure_from_the_learned_potentials": {"cell_angstrom": [10.5, 10.5, 29.0], "elements": "Si O O O O Si O Si O O O O O O O O Si O O O O Si Si O Si Si Si Si O O O O O O O O O Si O O O Si Si O O O Si O Si Si Si Si O O Si O O O O O O O Si Si O O Si Si O Si O O O O O O O Hf O O O O O O Hf Hf Hf Hf Hf Hf Hf O O Hf Hf Hf Hf Hf Hf Hf Hf Hf Hf O O O O O Hf O O O Hf O O Hf O O O O O O O O O O O O O Hf O O Hf O O O O O Hf O O O O O O O Ta Na O O Na O O Na Na Ta Na O O Na", "tags": "0000011001100101111111111000100010000001101111100111010010010100111111102211121211121211122221211111122122122111212211122212221222112222111221121111111111111111", "positions_angstrom": [[9.438, 1.567, 7.6], [3.667, 6.087, 7.759], [10.252, 8.343, 5.979], [7.912, 2.169, 7.753], [0.241, 3.894, 8.881], [10.01, 9.526, 12.206], [4.754, 0.834, 14.149], [0.986, 3.529, 7.508], [6.335, 0.138, 7.514], [8.844, 3.778, 16.154], [5.771, 7.107, 12.279], [3.45, 8.221, 9.283], [4.907, 9.695, 5.622], [1.444, 2.253, 10.95], [9.073, 8.654, 8.479], [1.686, 4.161, 12.862], [2.228, 5.473, 12.006], [5.597, 9.298, 10.519], [1.277, 5.568, 10.669], [3.264, 9.438, 13.148], [0.719, 9.07, 13.163], [6.047, 7.755, 10.823], [5.718, 2.162, 14.386], [2.155, 6.879, 12.851], [10.299, 5.007, 10.035], [6.342, 1.71, 7.87], [2.511, 9.424, 8.693], [1.383, 8.343, 6.183], [7.814, 8.765, 17.761], [2.467, 2.821, 7.63], [5.47, 8.047, 7.563], [5.261, 2.635, 7.053], [9.136, 0.902, 15.772], [9.355, 0.16, 6.819], [1.267, 4.969, 6.834], [10.402, 2.577, 6.744], [9.43, 6.233, 9.219], [3.481, 10.419, 6.034], [10.253, 1.352, 8.994], [1.855, 10.386, 9.787], [5.356, 6.654, 9.797], [2.72, 5.62, 6.513], [3.677, 0.511, 12.946], [7.158, 5.272, 13.983], [5.701, 1.559, 9.408], [2.101, 8.27, 15.226], [1.268, 2.565, 12.626], [7.583, 8.795, 6.234], [6.082, 9.27, 6.699], [5.822, 0.442, 10.728], [2.094, 8.322, 13.631], [9.03, 7.701, 9.802], [2.229, 6.995, 5.749], [10.284, 0.329, 11.31], [9.071, 9.065, 6.89], [2.196, 9.582, 5.464], [10.363, 2.317, 13.258], [1.453, 8.596, 7.789], [3.56, 4.339, 5.846], [7.58, 7.64, 10.435], [3.37, 10.364, 7.675], [9.842, 8.329, 11.097], [4.518, 7.212, 8.572], [3.714, 2.834, 6.533], [7.149, 0.747, 11.455], [9.402, 4.359, 11.144], [8.228, 0.425, 14.491], [6.829, 9.327, 16.544], [2.454, 1.554, 13.197], [0.736, 0.98, 10.213], [4.378, 0.845, 11.51], [3.457, 1.497, 5.603], [0.255, 9.788, 21.509], [3.759, 2.014, 21.718], [3.654, 3.343, 17.91], [7.334, 9.685, 15.095], [5.521, 0.688, 19.631], [7.258, 0.542, 23.098], [7.321, 2.786, 18.102], [7.253, 9.787, 21.511], [1.971, 3.39, 19.903], [8.754, 5.97, 19.232], [1.95, 8.632, 19.858], [5.505, 6.948, 23.529], [7.177, 4.472, 19.359], [3.757, 0.54, 23.097], [9.229, 2.16, 17.359], [7.235, 10.078, 19.393], [2.022, 7.334, 18.296], [2.006, 8.379, 21.994], [9.006, 3.132, 22.014], [9.004, 4.506, 23.483], [2.007, 1.692, 23.533], [7.649, 5.248, 15.882], [5.506, 8.378, 21.994], [0.204, 10.097, 19.352], [2.03, 2.047, 18.338], [5.383, 2.043, 17.938], [5.274, 7.171, 18.16], [3.745, 4.725, 19.447], [3.783, 10.023, 19.398], [7.255, 5.798, 23.108], [3.755, 5.799, 23.108], [5.609, 8.601, 19.693], [9.005, 6.947, 23.529], [5.504, 9.753, 23.461], [5.497, 2.61, 15.945], [2.004, 4.506, 23.482], [5.507, 3.13, 22.014], [5.436, 3.334, 19.775], [9.039, 3.544, 19.89], [2.0, 0.648, 19.775], [0.255, 5.798, 23.107], [3.637, 0.819, 17.789], [3.754, 4.538, 21.529], [0.257, 0.542, 23.097], [8.908, 0.68, 19.066], [6.402, 0.166, 17.381], [0.351, 6.163, 17.896], [0.255, 4.54, 21.527], [5.506, 4.506, 23.482], [7.256, 4.54, 21.528], [0.299, 8.647, 17.856], [0.256, 2.017, 21.718], [9.009, 9.751, 23.462], [2.005, 6.948, 23.527], [3.63, 6.06, 17.788], [3.756, 7.262, 21.712], [0.255, 7.261, 21.71], [9.006, 8.377, 21.994], [5.46, 5.857, 19.724], [2.018, 5.901, 19.727], [2.008, 3.13, 22.014], [9.007, 1.69, 23.536], [7.256, 7.261, 21.711], [7.258, 2.016, 21.719], [0.399, 3.336, 17.889], [0.53, 0.844, 17.675], [0.221, 4.685, 19.401], [5.509, 1.691, 23.536], [2.007, 9.753, 23.462], [6.535, 5.487, 17.531], [5.779, 8.13, 16.429], [3.751, 9.787, 21.509], [4.492, 5.921, 14.581], [5.32, 3.392, 13.406], [9.291, 7.382, 18.077], [9.459, 4.373, 13.325], [3.663, 8.568, 17.987], [3.82, 5.122, 11.81], [3.723, 4.428, 15.925], [9.086, 8.638, 19.829], [7.264, 1.678, 14.125], [8.683, 2.238, 11.598], [0.487, 9.879, 15.685], [5.344, 5.403, 13.145], [3.989, 9.364, 15.653], [8.956, 10.094, 13.31], [8.749, 6.84, 16.359], [3.814, 2.91, 10.46]]}, "structure_after_r2SCAN": {"cell_angstrom": [10.5, 10.5, 29.0], "elements": "Si O O O O Si O Si O O O O O O O O Si O O O O Si Si O Si Si Si Si O O O O O O O O O Si O O O Si Si O O O Si O Si Si Si Si O O Si O O O O O O O Si Si O O Si Si O Si O O O O O O O Hf O O O O O O Hf Hf Hf Hf Hf Hf Hf O O Hf Hf Hf Hf Hf Hf Hf Hf Hf Hf O O O O O Hf O O O Hf O O Hf O O O O O O O O O O O O O Hf O O Hf O O O O O Hf O O O O O O O Ta Na O O Na O O Na Na Ta Na O O Na", "tags": "0000011001100101111111111000100010000001101111100111010010010100111111102211121211121211122221211111122122122111212211122212221222112222111221121111111111111111", "positions_angstrom": [[9.438, 1.567, 7.6], [3.667, 6.087, 7.759], [10.252, 8.343, 5.979], [7.912, 2.169, 7.753], [0.241, 3.894, 8.881], [10.051, 9.508, 12.126], [4.694, 0.906, 13.982], [0.986, 3.529, 7.508], [6.335, 0.138, 7.514], [8.412, 3.833, 15.701], [5.658, 7.226, 12.171], [3.45, 8.221, 9.283], [4.907, 9.695, 5.622], [1.454, 2.302, 10.884], [9.073, 8.654, 8.479], [1.832, 4.112, 12.814], [2.221, 5.456, 11.91], [5.654, 9.276, 10.264], [1.204, 5.612, 10.663], [3.223, 9.368, 13.228], [0.711, 8.985, 13.122], [6.091, 7.787, 10.723], [5.628, 2.273, 13.932], [2.203, 6.785, 12.886], [10.269, 4.993, 10.019], [6.342, 1.71, 7.87], [2.511, 9.424, 8.693], [1.383, 8.343, 6.183], [7.462, 8.832, 17.086], [2.467, 2.821, 7.63], [5.47, 8.047, 7.563], [5.261, 2.635, 7.053], [8.656, 0.895, 15.491], [9.355, 0.16, 6.819], [1.267, 4.969, 6.834], [10.402, 2.577, 6.744], [9.43, 6.233, 9.219], [3.481, 10.419, 6.034], [10.253, 1.352, 8.994], [1.876, 10.394, 9.788], [5.452, 6.637, 9.721], [2.72, 5.62, 6.513], [3.648, 0.412, 12.832], [7.21, 5.09, 13.24], [5.718, 1.574, 9.406], [1.939, 8.087, 15.233], [1.288, 2.546, 12.55], [7.583, 8.795, 6.234], [6.082, 9.27, 6.699], [5.86, 0.378, 10.62], [2.05, 8.225, 13.636], [9.056, 7.699, 9.784], [2.229, 6.995, 5.749], [10.368, 0.352, 11.321], [9.071, 9.065, 6.89], [2.196, 9.582, 5.464], [10.418, 2.342, 13.264], [1.453, 8.596, 7.789], [3.56, 4.339, 5.846], [7.653, 7.63, 10.531], [3.37, 10.364, 7.675], [9.942, 8.34, 11.005], [4.518, 7.212, 8.572], [3.714, 2.834, 6.533], [7.214, 0.584, 11.337], [9.418, 4.305, 11.134], [7.953, 0.45, 14.1], [6.435, 9.363, 15.899], [2.4, 1.423, 13.052], [0.765, 1.002, 10.181], [4.384, 0.66, 11.408], [3.457, 1.497, 5.603], [-0.104, 9.818, 20.838], [3.4, 2.044, 21.046], [3.307, 3.408, 17.226], [6.91, 9.747, 14.437], [5.16, 0.76, 19.004], [6.898, 0.572, 22.427], [6.942, 2.766, 17.606], [6.894, 9.817, 20.84], [1.642, 3.456, 19.26], [8.477, 5.988, 18.61], [1.521, 8.673, 19.125], [5.146, 6.978, 22.858], [6.843, 4.519, 18.74], [3.398, 0.57, 22.425], [8.884, 2.265, 16.953], [6.877, 10.119, 18.737], [1.682, 7.451, 17.418], [1.647, 8.409, 21.322], [8.647, 3.162, 21.342], [8.645, 4.536, 22.811], [1.648, 1.722, 22.862], [7.108, 5.173, 15.284], [5.147, 8.408, 21.322], [-0.135, 10.092, 18.704], [1.686, 2.118, 17.724], [5.027, 2.135, 17.349], [4.942, 7.214, 17.568], [3.364, 4.813, 18.772], [3.43, 10.114, 18.787], [6.896, 5.828, 22.437], [3.396, 5.829, 22.436], [5.31, 8.655, 19.087], [8.646, 6.977, 22.857], [5.145, 9.783, 22.789], [5.442, 2.943, 15.399], [1.645, 4.536, 22.811], [5.148, 3.16, 21.343], [5.051, 3.4, 19.122], [8.736, 3.536, 19.168], [1.669, 0.712, 19.162], [-0.104, 5.828, 22.435], [3.278, 0.886, 17.136], [3.395, 4.568, 20.857], [-0.102, 0.572, 22.425], [8.561, 0.71, 18.531], [5.957, 0.187, 16.74], [-0.015, 6.242, 17.14], [-0.104, 4.57, 20.856], [5.146, 4.536, 22.811], [6.897, 4.57, 20.856], [-0.139, 8.725, 17.121], [-0.103, 2.047, 21.047], [8.65, 9.781, 22.79], [1.646, 6.978, 22.856], [3.324, 6.134, 17.095], [3.397, 7.292, 21.04], [-0.104, 7.291, 21.039], [8.647, 8.407, 21.322], [5.049, 5.93, 19.156], [1.646, 5.976, 18.942], [1.649, 3.16, 21.342], [8.648, 1.72, 22.864], [6.896, 7.291, 21.039], [6.899, 2.046, 21.048], [0.114, 3.441, 17.23], [0.181, 0.92, 17.114], [-0.11, 4.811, 18.708], [5.15, 1.721, 22.864], [1.648, 9.783, 22.791], [6.217, 5.551, 17.048], [5.385, 8.172, 15.809], [3.392, 9.817, 20.837], [4.99, 5.655, 14.459], [5.17, 3.331, 12.785], [8.908, 7.396, 17.373], [9.455, 4.342, 13.359], [3.378, 8.641, 17.46], [3.777, 5.194, 11.525], [3.246, 4.522, 15.258], [8.725, 8.642, 19.157], [7.164, 1.801, 13.637], [8.626, 2.249, 11.552], [0.095, 10.13, 15.18], [5.409, 5.385, 12.743], [3.679, 9.725, 15.513], [9.006, 10.075, 13.221], [8.244, 6.777, 15.722], [3.97, 2.899, 10.601]]}, "run_times": ["melt and quench of 2 cells with the learned potential PET-MAD, 64 runs (160 atoms): 1,994 to 6,026 s each on 4 vCPUs (AMD EPYC, Intel Xeon).", "r²SCAN relaxation, 127 runs (160 atoms): 106 to 1,113 s each on 16 vCPUs (AMD EPYC, Intel Xeon).", "HSE06 single point, 4 runs (160 atoms): 590 to 739 s each on 16 vCPUs (AMD EPYC, Intel Xeon)."]}